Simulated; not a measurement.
{"material": "amorphous SiO₂/largely crystalline HfO₂ with an oxide layer of Ge, at 10.9×10¹⁴ cations/cm²", "family": "thinner and thicker dipole layers between amorphous silica and largely crystalline hafnia", "design": {"dopant": "Ge", "codopant": null, "share": 50, "cations": 12}, "added_cations_1e14_per_cm2": {"Ge": 10.88}, "method": "Learned potentials made this structure. NEP89 quenched the two films, and PET-MAD relaxed them, and then, with every mass set to 25 u, melted the middle of the stack at 5000 K, held it at 3200 K for 4.5 ps, cooled it to 1400 K in 9 ps and then to 100 K, and relaxed it. r²SCAN at 500 eV (PAW, Γ point, dipole correction) then relaxed it for up to 12 steps, towards 0.12 eV/Å. Atoms tagged 0 stayed where the potentials put them, and those tagged 2 moved as one body. The undoped stacks' and crystalline oxides' values were calculated beforehand in the DFT code, with the same PAW files. A threshold shift is the vacuum step of a blank, which is the same stack with a layer of HfO₂, less this stack's. The blank's layer has as many cations as this one. What HSE06 adds to the blank is taken from a blank with eight. No cell was tested for whether bonds still join the silica to the hafnia.", "check_against_measurements": "At this dose the method failed its check. With La, Al and Y, mean shifts from the blank were 0.37 V off, where predicting no shift gives 0.29, though the three came out in the measured order. From the stack with no layer, which wasn't the check's zero, they were 0.20 V off. The measured values were interpolated or scaled from other doses, and the other elements and quantities are unchecked at this one. No measured shift was compared for Ge.", "limits": "There is no silicon channel, gate metal or fixed charge, and the layer was put at the interface by hand. The potentials have no explicit long-range electrostatics. PET-MAD's energies favour large dipoles more than r²SCAN's do, so it probably exaggerates differences between layers. The slab's free faces can set its gap. The melt's height is fixed by an assumed volume for each oxide, which the added thickness mostly repeats.", "note": "This is one small glass. Its step scatters from glass to glass by 0.6 to 1.2 V, depending on the layer, so only the mean of many is a prediction. A state's shares are as the DFT code divides it among the atoms, and another division would give other shares.", "zero_of_the_shifts": "The blank only adds HfO₂ to HfO₂, which should shift nothing, yet its vacuum step lies 0.41 ± 0.05 V from that of the stack with no layer, for an unknown cause. So the zero of these shifts is unsure by about that much, and those from the blank were mostly more negative than the measured ones. This layer's mean shift is negative from the blank and positive from the stack with no layer, so the calculation doesn't show which way it moves a threshold.", "threshold_shift_of_all_cells_V": {"mean": -0.323, "standard_error": 0.074, "cells": 127, "mean_from_the_stack_with_no_layer": 0.088}, "r2SCAN": {"vacuum_step_hafnia_less_silica_eV": -1.491, "slab_gap_eV": 3.54, "highest_filled_state_shares": {"O": 0.95, "Si": 0.0, "Hf": 0.05, "Ge": 0.0}, "lowest_empty_state_shares": {"O": 0.58, "Si": 0.02, "Hf": 0.04, "Ge": 0.35}, "threshold_shift_V": -0.492, "largest_force_left_eV_per_angstrom": 0.068, "dopants": {"Ge": {"effective_coordination_number": 4.09, "oxygen_bond_angstrom": 1.764, "share_of_its_oxygens_on_Si": 0.31, "share_of_its_oxygens_on_Hf": 0.33}}, "Si_O_Si_bridges": 42, "oxygens_on_one_Si": 12, "O_O_bonds": 0}, "structure_from_the_learned_potentials": {"cell_angstrom": [10.5, 10.5, 31.0], "elements": "O Si O O O O O O O O O O O Si Si Si O O Si Si O O O O Si Si O Si Si O Si O Si O O O O Si O Si Si O O O Si O O O O O Si O O O O O O O Si O Si O Si O O Si Si Si Si O O O Hf O O Hf Hf O O O O O O O O O O O O Hf O O O Hf O Hf O O O O O O Hf O Hf O O Hf Hf Hf O O Hf O O O Hf Hf O O O O Hf O Hf Hf O Hf O Hf O Hf O O Hf Hf O O O Hf O O O Hf O O O Ge O O Ge O Ge O O Ge O O O O Ge Ge O Ge Ge O O O O Ge O O O Ge O Ge O O O Ge", "tags": "011001110001000011001101111100011001001110000010100101100001111000110011111211222221112122211112112122211122112122221122112121221122211222111212111111111111111111111111111111111111", "positions_angstrom": [[9.02, 7.674, 6.37], [8.82, 10.483, 13.355], [3.072, 7.739, 11.069], [6.569, 7.898, 8.98], [5.704, 0.952, 8.022], [6.185, 6.788, 14.808], [8.298, 4.514, 13.958], [2.77, 1.905, 9.453], [7.184, 9.766, 6.432], [5.627, 4.313, 5.804], [6.888, 3.154, 7.689], [2.015, 3.65, 16.407], [9.786, 10.264, 6.33], [10.114, 6.482, 6.708], [3.222, 9.884, 6.65], [6.782, 3.162, 6.06], [2.335, 10.161, 10.694], [2.59, 9.957, 15.961], [4.653, 4.762, 7.07], [9.652, 3.538, 6.344], [5.683, 6.141, 10.694], [0.538, 7.978, 10.72], [3.261, 10.345, 8.202], [5.753, 2.618, 10.074], [4.886, 5.196, 11.716], [1.822, 7.091, 10.236], [2.645, 9.367, 13.229], [9.767, 8.147, 11.715], [9.175, 4.836, 8.966], [6.327, 1.685, 5.57], [5.993, 0.391, 6.498], [7.043, 10.048, 10.461], [2.523, 8.852, 14.78], [0.166, 2.249, 6.203], [3.303, 5.57, 6.645], [9.63, 7.073, 12.947], [5.41, 5.811, 8.036], [2.508, 6.942, 7.062], [3.647, 7.679, 14.961], [5.468, 2.507, 11.672], [7.719, 8.816, 9.658], [2.224, 7.022, 8.655], [3.272, 8.268, 6.57], [9.987, 6.098, 8.3], [8.67, 9.215, 6.86], [1.891, 0.118, 6.029], [8.471, 7.921, 10.777], [4.352, 3.371, 7.906], [4.84, 9.58, 11.834], [10.084, 5.055, 5.898], [0.534, 0.724, 6.732], [9.667, 4.407, 10.438], [1.067, 7.062, 6.351], [3.923, 2.077, 11.981], [5.806, 3.962, 12.289], [8.748, 9.251, 8.482], [8.274, 3.358, 5.489], [9.363, 3.619, 7.928], [5.638, 2.512, 8.495], [3.704, 4.479, 10.832], [6.33, 10.226, 11.914], [4.22, 5.094, 15.34], [0.514, 4.45, 11.315], [4.597, 10.316, 5.93], [0.81, 0.624, 8.362], [6.348, 6.304, 9.235], [3.241, 9.231, 11.72], [4.607, 6.441, 14.541], [2.168, 0.381, 9.252], [7.698, 5.417, 9.23], [6.306, 1.302, 12.254], [1.437, 5.603, 10.69], [2.138, 10.075, 17.949], [2.496, 0.928, 19.474], [8.036, 10.24, 17.203], [1.986, 0.797, 25.079], [2.068, 10.156, 21.321], [7.248, 6.17, 21.813], [3.735, 7.196, 25.51], [3.735, 10.002, 25.451], [7.234, 10.004, 25.459], [7.237, 1.946, 25.509], [3.736, 4.753, 25.456], [7.171, 8.876, 21.869], [5.619, 6.561, 19.818], [3.721, 3.659, 21.895], [8.976, 4.8, 23.503], [9.826, 2.754, 15.606], [8.984, 7.521, 23.695], [8.985, 0.799, 25.081], [5.484, 10.048, 23.497], [7.291, 2.435, 18.091], [1.997, 3.586, 19.939], [5.478, 10.278, 21.353], [0.344, 8.875, 21.865], [1.986, 6.047, 25.083], [10.229, 4.338, 17.911], [7.192, 3.623, 21.839], [8.974, 10.048, 23.497], [0.322, 0.938, 21.327], [7.233, 4.755, 25.464], [5.484, 4.799, 23.502], [5.487, 0.798, 25.083], [10.305, 7.11, 18.329], [5.47, 5.07, 21.408], [3.777, 8.955, 21.57], [3.735, 1.944, 25.509], [0.236, 3.384, 23.983], [7.138, 2.348, 20.124], [1.883, 5.113, 21.364], [1.983, 4.795, 23.501], [9.082, 8.529, 20.103], [3.737, 8.633, 23.98], [1.986, 2.269, 23.691], [5.486, 7.52, 23.698], [1.983, 10.044, 23.496], [3.718, 7.047, 19.345], [8.922, 4.849, 21.419], [0.233, 10.003, 25.449], [0.236, 7.196, 25.509], [1.168, 9.239, 19.589], [8.74, 1.623, 13.295], [0.236, 8.632, 23.979], [7.871, 5.724, 16.96], [7.236, 3.389, 23.986], [9.053, 10.164, 21.389], [7.237, 7.197, 25.511], [3.736, 3.384, 23.983], [0.254, 3.733, 21.851], [0.314, 2.411, 19.972], [0.237, 1.944, 25.508], [8.984, 6.05, 25.086], [5.488, 2.271, 23.697], [4.566, 3.007, 17.204], [7.284, 7.515, 20.336], [5.487, 6.048, 25.087], [8.986, 2.272, 23.695], [0.234, 4.754, 25.454], [7.317, 0.869, 21.569], [3.803, 2.398, 20.295], [5.456, 3.665, 19.97], [1.986, 7.518, 23.693], [3.527, 5.61, 18.019], [7.235, 8.638, 23.983], [0.329, 4.635, 12.893], [3.517, 8.777, 18.4], [1.228, 3.012, 11.255], [9.461, 0.34, 17.992], [1.839, 6.758, 20.012], [9.782, 9.683, 12.292], [6.429, 9.765, 17.836], [1.016, 8.183, 14.939], [2.891, 2.903, 10.844], [8.78, 7.757, 15.522], [8.324, 5.814, 19.615], [3.571, 4.401, 16.784], [6.855, 2.444, 15.306], [6.287, 9.301, 19.541], [9.48, 10.278, 14.819], [7.354, 9.754, 13.107], [9.723, 5.562, 13.833], [10.094, 8.884, 15.64], [3.707, 0.98, 21.728], [9.223, 5.772, 18.105], [0.325, 4.031, 16.276], [0.004, 5.548, 15.418], [8.843, 0.706, 19.604], [9.028, 3.286, 20.075], [3.709, 6.062, 21.306], [6.099, 2.162, 16.884], [4.428, 6.102, 12.969], [0.079, 9.592, 17.216], [5.449, 0.48, 17.058], [7.263, 7.137, 16.114], [0.301, 1.465, 18.091], [8.403, 2.835, 14.547], [5.41, 1.179, 19.871], [10.438, 6.225, 21.236], [6.345, 8.118, 17.227], [0.253, 7.676, 20.059]]}, "structure_after_r2SCAN": {"cell_angstrom": [10.5, 10.5, 31.0], "elements": "O Si O O O O O O O O O O O Si Si Si O O Si Si O O O O Si Si O Si Si O Si O Si O O O O Si O Si Si O O O Si O O O O O Si O O O O O O O Si O Si O Si O O Si Si Si Si O O O Hf O O Hf Hf O O O O O O O O O O O O Hf O O O Hf O Hf O O O O O O Hf O Hf O O Hf Hf Hf O O Hf O O O Hf Hf O O O O Hf O Hf Hf O Hf O Hf O Hf O O Hf Hf O O O Hf O O O Hf O O O Ge O O Ge O Ge O O Ge O O O O Ge Ge O Ge Ge O O O O Ge O O O Ge O Ge O O O Ge", "tags": "011001110001000011001101111100011001001110000010100101100001111000110011111211222221112122211112112122211122112122221122112121221122211222111212111111111111111111111111111111111111", "positions_angstrom": [[9.02, 7.674, 6.37], [8.793, 10.404, 13.3], [3.068, 7.736, 11.023], [6.569, 7.898, 8.98], [5.704, 0.952, 8.022], [6.093, 6.632, 14.692], [8.283, 4.426, 13.868], [2.793, 1.894, 9.415], [7.184, 9.766, 6.432], [5.627, 4.313, 5.804], [6.888, 3.154, 7.689], [1.969, 3.466, 16.298], [9.786, 10.264, 6.33], [10.114, 6.482, 6.708], [3.222, 9.884, 6.65], [6.782, 3.162, 6.06], [2.312, 10.165, 10.692], [2.506, 9.847, 15.865], [4.653, 4.762, 7.07], [9.652, 3.538, 6.344], [5.689, 6.136, 10.69], [0.521, 7.944, 10.677], [3.261, 10.345, 8.202], [5.766, 2.596, 10.074], [4.861, 5.167, 11.656], [1.817, 7.072, 10.222], [2.618, 9.302, 13.18], [9.751, 8.078, 11.671], [9.175, 4.836, 8.966], [6.327, 1.685, 5.57], [5.993, 0.391, 6.498], [7.042, 10.049, 10.448], [2.453, 8.739, 14.7], [0.166, 2.249, 6.203], [3.303, 5.57, 6.645], [9.622, 6.962, 12.855], [5.41, 5.811, 8.036], [2.508, 6.942, 7.062], [3.565, 7.562, 14.907], [5.454, 2.488, 11.666], [7.714, 8.814, 9.648], [2.224, 7.022, 8.655], [3.272, 8.268, 6.57], [9.987, 6.098, 8.3], [8.67, 9.215, 6.86], [1.891, 0.118, 6.029], [8.447, 7.887, 10.747], [4.352, 3.371, 7.906], [4.82, 9.568, 11.799], [10.084, 5.055, 5.898], [0.534, 0.724, 6.732], [9.674, 4.411, 10.435], [1.067, 7.062, 6.351], [3.903, 2.076, 11.959], [5.77, 3.95, 12.275], [8.748, 9.251, 8.482], [8.274, 3.358, 5.489], [9.363, 3.619, 7.928], [5.638, 2.512, 8.495], [3.723, 4.451, 10.721], [6.307, 10.21, 11.89], [4.105, 4.946, 15.17], [0.525, 4.425, 11.301], [4.597, 10.316, 5.93], [0.81, 0.624, 8.362], [6.348, 6.304, 9.235], [3.228, 9.216, 11.683], [4.505, 6.327, 14.445], [2.168, 0.381, 9.252], [7.698, 5.417, 9.23], [6.274, 1.278, 12.262], [1.46, 5.588, 10.713], [2.047, 9.936, 17.837], [2.423, 0.789, 19.33], [7.963, 10.047, 17.062], [1.932, 0.666, 24.919], [2.002, 10.007, 21.18], [7.198, 6.028, 21.656], [3.681, 7.064, 25.35], [3.68, 9.872, 25.291], [7.179, 9.873, 25.299], [7.182, 1.815, 25.349], [3.681, 4.622, 25.296], [7.114, 8.73, 21.702], [5.558, 6.402, 19.67], [3.668, 3.525, 21.736], [8.921, 4.669, 23.343], [9.8, 2.619, 15.476], [8.93, 7.39, 23.535], [8.93, 0.668, 24.921], [5.43, 9.917, 23.337], [7.236, 2.258, 17.934], [1.948, 3.444, 19.781], [5.418, 10.132, 21.197], [0.282, 8.742, 21.722], [1.931, 5.916, 24.923], [10.17, 4.164, 17.803], [7.131, 3.485, 21.676], [8.92, 9.917, 23.337], [0.259, 0.792, 21.153], [7.179, 4.624, 25.304], [5.43, 4.668, 23.342], [5.432, 0.667, 24.923], [10.246, 6.946, 18.154], [5.414, 4.926, 21.244], [3.713, 8.807, 21.42], [3.681, 1.812, 25.349], [0.182, 3.253, 23.823], [7.071, 2.194, 19.973], [1.827, 4.971, 21.2], [1.929, 4.664, 23.341], [9.03, 8.352, 19.954], [3.683, 8.502, 23.82], [1.932, 2.138, 23.531], [5.431, 7.389, 23.538], [1.928, 9.913, 23.336], [3.662, 6.896, 19.183], [8.861, 4.696, 21.257], [0.179, 9.872, 25.289], [0.182, 7.064, 25.349], [1.101, 9.074, 19.455], [8.742, 1.534, 13.188], [0.182, 8.501, 23.819], [7.818, 5.565, 16.801], [7.181, 3.258, 23.826], [8.992, 9.999, 21.229], [7.182, 7.066, 25.351], [3.682, 3.253, 23.823], [0.199, 3.589, 21.684], [0.262, 2.275, 19.815], [0.183, 1.813, 25.348], [8.93, 5.919, 24.926], [5.433, 2.14, 23.537], [4.53, 2.854, 17.036], [7.221, 7.359, 20.176], [5.432, 5.918, 24.927], [8.931, 2.141, 23.535], [0.18, 4.623, 25.294], [7.249, 0.726, 21.415], [3.74, 2.249, 20.148], [5.397, 3.513, 19.812], [1.931, 7.387, 23.533], [3.496, 5.452, 17.855], [7.181, 8.507, 23.823], [0.348, 4.556, 12.885], [3.446, 8.639, 18.268], [1.237, 2.991, 11.204], [9.378, 0.187, 17.836], [1.781, 6.587, 19.82], [9.769, 9.6, 12.265], [6.347, 9.606, 17.68], [0.944, 8.066, 14.808], [2.898, 2.893, 10.799], [8.705, 7.601, 15.339], [8.262, 5.648, 19.451], [3.522, 4.236, 16.632], [6.824, 2.316, 15.155], [6.214, 9.151, 19.388], [9.421, 10.174, 14.771], [7.316, 9.697, 13.073], [9.708, 5.483, 13.788], [10.015, 8.734, 15.528], [3.639, 0.839, 21.579], [9.166, 5.608, 17.945], [0.29, 3.877, 16.173], [-0.035, 5.434, 15.385], [8.76, 0.52, 19.447], [8.963, 3.113, 19.931], [3.645, 5.92, 21.137], [6.052, 2.002, 16.717], [4.3, 6.059, 12.869], [-0.006, 9.414, 17.108], [5.399, 0.323, 16.864], [7.198, 6.981, 15.971], [0.224, 1.303, 17.942], [8.377, 2.741, 14.432], [5.341, 1.024, 19.712], [10.384, 6.075, 21.07], [6.29, 7.937, 17.112], [0.194, 7.51, 19.877]]}, "run_times": ["melt and quench of 2 cells with the learned potential PET-MAD, 64 runs (180 atoms): 3,212 to 9,440 s each on 4 vCPUs (AMD EPYC, Intel Xeon).", "r²SCAN relaxation, 128 runs (180 atoms): 86 to 940 s each on 16 vCPUs (AMD EPYC, Intel Xeon).", "HSE06 single point, 4 runs (180 atoms): 495 to 1,134 s each on 16 vCPUs (AMD EPYC)."]}